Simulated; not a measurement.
{"formula": "Ga2TeS2", "space_group": "I4_1md", "property": "effective masses", "method": {"name": "r²SCAN+rVV10 without spin–orbit coupling or phonons, as the bare bands' conductivity masses, averaged over each edge's carriers at 300 K", "program": "The DFT code and BoltzTraP2 26.3.1", "known_error": "In our tests against HSE06 with spin–orbit coupling, r²SCAN's mean masses were 8% off for the electrons of 12 semiconductors and 13% off for the holes of nine, which were mostly too light."}, "notes": ["A carrier's mass is the harmonic mean over directions.", "The distance to the next band is the least at one k-point, among the states within 0.1 eV of the edge.", "Spin–orbit coupling on its heavy atoms can change the masses markedly.", "Coordinates of k are in the reciprocal axes of the conventional cell.", "The remaining notes are on the crystal's structure and ground state.", "The gap in r²SCAN+rVV10 is typically 20 to 30% too narrow, by our tests.", "With spin–orbit coupling a gap in r²SCAN+rVV10 is usually too narrow, so it needn't be nearer the real one than the gap without."], "caution": "Some of these results are doubtful; see the notes after them.", "values": {"electron_mass_mₑ": 0.43, "electron_masses_by_direction_mₑ": {"in the ab plane": 0.42, "along c": 0.44}, "electron_density_of_states_mass_mₑ": 1.1, "effective_density_of_conduction_states_at_300_K_per_cm3": 2.8e+19, "conduction_bottom_at": "zone-boundary point k = (0.5, 0, 0.5)", "distance_to_the_next_conduction_band_eV": 0.81, "hole_mass_mₑ": 2.3, "hole_masses_by_direction_mₑ": {"in the ab plane": 2.2, "along c": 2.7}, "hole_density_of_states_mass_mₑ": 7.4, "effective_density_of_valence_states_at_300_K_per_cm3": 5e+20, "valence_top_at": "near k = (0.33, 0.33, 0)", "distance_to_the_next_valence_band_eV": 0.0}, "structure": {"cell": {"a": 7.079, "c": 10.12}, "sites": [["Ga", "8b", 0, 0.2222, 0], ["Te", "4a", 0, 0, 0.5883], ["S", "8b", 0, 0.2578, 0.2247]], "relaxed_in": "r²SCAN+rVV10", "starting_structure": "a calculated one from the Materials Project"}, "ground_state": {"method": "r²SCAN+rVV10", "program": "dft", "energy_above_hull_meV_per_atom": 0, "magnetic_order": "none"}, "notes_on_the_results": {"notes": ["With spin–orbit coupling the valence top is at Γ, so the holes' masses may differ from these."]}, "run_times": {"this_property": ["r²SCAN+rVV10 single point with band energies, 2 runs (10 atoms, 75 k-points): 11 s (bands at 1 k-point) and 19 s (bands at 27 k-points) on 4 vCPUs (AMD EPYC).", "r²SCAN+rVV10 single point with band energies, 5 runs (10 atoms, 75 k-points): from 15 s (bands at 162 k-points) to 41 s (bands at 320 k-points) on 16 vCPUs, summing to 2.4 min.", "BoltzTraP2, band interpolation and Boltzmann transport (10 atoms, 7 bands, 653 irreducible k-points): 22 s on 4 vCPUs (Intel Xeon).", "Together these used 42 vCPU-minutes."]}}